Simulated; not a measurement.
{"formula": "Si", "space_group": "Fd-3m", "property": "relaxed structure and ground state", "method": {"name": "PBE", "program": "dft", "in_general": "The crystal is relaxed with density functional theory in a plane-wave PAW code, using PBE, a GGA functional, with spin. DFT starts from a learned potential's guess (PET-MAD or PET-OMat) where that lies near the starting structure, and from the starting structure too where the guess goes far. A few collinear magnetic orders are tried wherever a moment survives, and the relaxation keeps the starting symmetry unless such an order lowers it. All this is at 0 K, for perfectly ordered crystals, without zero-point energy, spin–orbit coupling, a Hubbard U or long-range dispersion forces."}, "structure": {"origin_choice": 2, "cell": {"a": 5.47}, "sites": [["Si", "8a", 0.125, 0.125, 0.125]], "relaxed_in": "PBE", "starting_structure": "a measured one from the Crystallography Open Database", "before_relaxation": {"space_group": "Fd-3m", "origin_choice": 2, "cell": {"a": 5.431}, "sites": [["Si", "8a", 0.125, 0.125, 0.125]]}}, "values": {"volume_Å3_per_atom": 20.46, "density_g_per_cm3": 2.28, "formation_energy_eV_per_atom": 0.0, "band_gap_eV": 0.61, "least_direct_gap_eV": 2.55, "magnetic_order": "none"}, "measured": ["Measured at an unlisted temperature: a = 5.431 Å (Nyman et al., Journal of the American Chemical Society, 2009; COD 4104917). The relaxed volume is 2.2% larger."], "notes_on_the_results": {"notes": ["Relaxed Si: space group Fd-3m, 2 atoms in the primitive cell, 20.46 Å³ per atom, 2.28 g/cm³", "Neighbours: Si has 4 Si at 2.37 Å [tetrahedron].", "Formation energy: 0.000 eV per atom, from Si (space group Fd-3m).", "Magnetism: no moments survive from a start with parallel spins.", "Band gap (PBE): 0.61 eV, indirect, from Γ to a point near k = (0.86, 0, 0). The least direct gap is 2.55 eV, at Γ. Here k is in the reciprocal axes of the conventional cell."]}, "run_times": {"this_calculation": ["PBE single point, 2 runs (2 atoms): 1 s (6×6×6 k-mesh, spin-polarised) and 1 s (1,024 k-points) on 4 vCPUs (Intel Xeon).", "PBE relaxation (2 atoms, 432 k-points, 4 steps): 2 s on 4 vCPUs (Intel Xeon).", "PBE single point with band energies, 3 runs (2 atoms, 8×8×8 k-mesh): from 1 s (bands at 109 k-points) to 1 s (bands at 11 k-points) on 4 vCPUs (Intel Xeon), summing to 3 s.", "Together these used 28 vCPU-seconds."]}}